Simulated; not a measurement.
{"formula": "K2HgSe", "space_group": "Fm-3m", "property": "relaxed structure and formation energy", "method": {"name": "r²SCAN+rVV10", "program": "our DFT code"}, "notes": ["A learned potential took the relaxation's first steps, and DFT finished it. No distortion of lower symmetry was looked for, except any that an order of spins or orbitals brings, so the crystal may be unstable against one.", "The values with spin–orbit coupling rest on a further run, with no atom moved. All the others leave it out. In our tests on six compounds, our DFT code and VASP differed by 0.01 eV per atom on average in the coupling's effect on the formation energy.", "The hull is built from a list of measured and predicted phases of these elements, in the same method. Most of those were relaxed by a learned potential and then loosely by DFT, which in a few left the potential's cell as it was.", "The formation energy is relative to bcc K, solid Hg and trigonal Se.", "Our list of phases has no other structure of this formula, so none was compared.", "The gap in r²SCAN+rVV10 is typically 20 to 30% too narrow, by our tests.", "With spin–orbit coupling a gap in r²SCAN+rVV10 is usually too narrow, so it needn't be nearer the real one than the gap without."], "structure": {"cell": {"a": 7.853}, "sites": [["K", "8c", 0.25, 0.25, 0.25], ["Hg", "4a", 0, 0, 0], ["Se", "4b", 0.5, 0.5, 0.5]], "relaxed_in": "r²SCAN+rVV10", "before_relaxation": {"source": "a calculated one from the Alexandria database", "space_group": "Fm-3m", "cell": {"a": 8.033}, "sites": [["K", "8c", 0.25, 0.25, 0.25], ["Hg", "4a", 0, 0, 0], ["Se", "4b", 0.5, 0.5, 0.5]]}}, "values": {"formation_energy_eV_per_atom": -0.928, "energy_above_hull_meV_per_atom": 42, "cohesive_energy_eV_per_atom": 2.25, "band_gap_eV": 2.21, "gap_is_direct": true, "least_direct_gap_eV": 2.21, "density_g_per_cm3": 4.91, "volume_Å3_per_atom": 30.27, "magnetic_order": "none", "formation_energy_with_spin_orbit_eV_per_atom": -0.914, "band_gap_with_spin_orbit_eV": 1.94, "least_direct_gap_with_spin_orbit_eV": 1.94, "dimensions_of_bonding": 3, "is_polar": false, "nearest_neighbours_Å": {"K–Hg": 3.4, "K–Se": 3.4}, "neighbours": {"K": "4 Se at 3.40 Å and 4 Hg at 3.40 Å [KSe₄ tetrahedron]", "Hg": "8 K at 3.40 Å [cube]", "Se": "8 K at 3.40 Å [SeK₈ cube]"}, "shortest_distances_of_other_pairs_Å": {"K–K": 3.93}, "lowest_mixture_of_other_formulas": [{"formula": "K2Se", "space_group": "Fm-3m", "share_of_atoms": 0.62, "formation_energy_eV_per_atom": -1.292, "structure_is_from": "the Materials Project"}, {"formula": "KHg11", "space_group": "Pm-3m", "share_of_atoms": 0.261, "formation_energy_eV_per_atom": -0.105, "structure_is_from": "the Materials Project"}, {"formula": "K6HgSe4", "space_group": "P6_3mc", "share_of_atoms": 0.12, "formation_energy_eV_per_atom": -1.192, "structure_is_from": "the Materials Project"}], "energy_above_that_mixture_meV_per_atom": 42}, "notes_on_the_results": {"notes": ["No moments survive from a start with parallel spins.", "The band gap is direct, at L."], "on_the_method": {"known_error": "On compounds with a large volume per atom in our tests, it missed measured formation enthalpies by 0.06 eV per atom and volumes by 1.7% on average. Its competing phases and elements may have used any of our builds. Put on one zero, their energies agreed within 0.13 meV per atom in nine of ten, but about one magnetic run in fifty ended in another state."}}, "run_times": {"relaxation_and_ground_state": ["The learned potential PET-MAD, first guess at the structure, which DFT may not use (4 atoms): 14 s on 4 vCPUs (Intel Xeon).", "Our DFT code, r²SCAN+rVV10 single point, 3 runs (4 atoms): from 6 s (7×7×7 k-mesh) to 8 s (4×4×4 k-mesh, spin-polarised) on 4 vCPUs (Intel Xeon), summing to 20 s.", "Our DFT code, r²SCAN+rVV10 relaxation (4 atoms, 4×4×4 k-mesh, 4 steps): 9 s on 4 vCPUs (Intel Xeon).", "Our DFT code, r²SCAN+rVV10 single point with band energies, 2 runs (4 atoms, 4×4×4 k-mesh): 7 s (bands at 33 k-points) and 8 s (bands at 17 k-points) on 4 vCPUs (Intel Xeon).", "Our DFT code, r²SCAN+rVV10+SOC single point with band energies (4 atoms, 4×4×4 k-mesh, bands at 7 k-points): 10 s on 4 vCPUs (Intel Xeon).", "Our DFT code, r²SCAN+rVV10+SOC single point with band energies (4 atoms, 4×4×4 k-mesh, with a search for the band edges over many further k-points): 6 s on 16 vCPUs (Intel Xeon).", "Together these used 6.1 vCPU-minutes."]}}